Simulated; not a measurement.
{"formula": "Ni8Sn2Ge", "space_group": "Immm", "property": "plasma frequency and Fermi velocity", "method": {"name": "r²SCAN", "program": "The DFT code and BoltzTraP2 26.3.1", "known_error": "In our tests on 28 metals, its plasma frequencies missed the measured ones by 13% in the median and were mostly too high, most of all in the magnets Fe and FeSn, at 1.7 and 2.6 times the measured."}, "notes": ["BoltzTraP2 interpolated the bands from 645 irreducible k-points. The sums over the Fermi surface are at 300 K, without spin–orbit coupling. The plasma frequency is Drude's, unscreened. All electrons are taken to have one mean free path λ, which isn't calculated. Correlations that make electrons heavier are left out."], "structure": {"cell": {"a": 4.195, "b": 5.388, "c": 12.515}, "sites": [["Ni", "4g", 0, 0.2371, 0], ["Ni", "4i", 0, 0, 0.1763], ["Ni", "8l", 0, 0.2501, 0.3538], ["Sn", "4j", 0.5, 0, 0.324], ["Ge", "2b", 0, 0.5, 0.5]], "relaxed_in": "r²SCAN", "starting_structure": "a calculated one from the Alexandria database"}, "values": {"plasma_frequency_eV": 4.17, "rms_fermi_velocity_1e5_m_per_s": 3.91, "resistivity_times_mean_free_path_1e-16_ohm_m2": 11.8, "lowest_plasma_frequency_eV": 3.43, "highest_plasma_frequency_eV": 4.91, "resistivity_times_mean_free_path_along_best_axis_1e-16_ohm_m2": 8.5, "resistivity_times_mean_free_path_along_worst_axis_1e-16_ohm_m2": 17.2}, "ground_state": {"method": "r²SCAN", "program": "dft", "energy_above_hull_meV_per_atom": 94, "magnetic_order": "none"}, "notes_on_the_results": {"notes": ["The plasma frequency is 4.91 eV along a, 4.05 along c and 3.43 along b, with a root mean square of 4.17. On their own k-mesh, these sums have 0.56 states per eV and atom at the Fermi level.", "The resistivity times λ is 8.50 × 10⁻¹⁶ Ω m² along a, 12.6 along c and 17.2 along b, with a harmonic mean of 11.8."]}, "run_times": {"this_property": ["r²SCAN single point with band energies, 5 runs (11 atoms, 320 k-points): from 11 s (bands at 98 k-points) to 25 s (bands at 645 k-points) on 16 vCPUs (Intel Xeon), summing to 90 s.", "BoltzTraP2, band interpolation and Boltzmann transport, 3 runs (11 atoms, 8 bands): from 4 s (98 irreducible k-points) to 6 s (645 irreducible k-points) on 4 vCPUs (AMD EPYC), summing to 14 s.", "Together these used 25 vCPU-minutes."]}}